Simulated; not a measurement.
{"formula": "K3NaZr2Te6", "space_group": "C2/m", "property": "Bader charges", "method": {"name": "r²SCAN+rVV10, with Bader's analysis of the density", "program": "our DFT code", "known_error": "In our tests on over 100 crystals, our DFT code's and VASP's mean charges of an element differed by 0.01 e in the median, and by about 0.3 e at most, in perchlorates, where our DFT code's match a calculation with all the electrons."}, "notes": ["A Bader charge is not an oxidation state: in a salt it's usually smaller, and in an alloy it also counts how the atoms share the space.", "Our own script averages the atoms' charges, and gives any maximum of the density on a bond between two like atoms of a non-metal or metalloid to those atoms.", "The values leave out spin–orbit coupling.", "The remaining notes are on the crystal's structure and ground state.", "Without spin–orbit coupling, a narrow gap in r²SCAN+rVV10 of a compound of Sb, Te, Hg or Tl can be too wide as well as too narrow.", "With spin–orbit coupling a gap in r²SCAN+rVV10 is usually too narrow, so it needn't be nearer the real one than the gap without."], "values": {"mean_charges_e": {"K": 0.78, "Na": 0.85, "Zr": 1.87, "Te": -1.16}, "mean_basin_volumes_Å3": {"K": 22.2, "Na": 9.8, "Zr": 15.5, "Te": 48.5}}, "structure": {"cell": {"a": 7.567, "b": 13.126, "c": 8.405, "beta": 107.47}, "sites": [["K", "2a", 0, 0, 0], ["K", "4g", 0, 0.3444, 0], ["Na", "2d", 0, 0.5, 0.5], ["Zr", "4h", 0, 0.169, 0.5], ["Te", "4i", 0.2093, 0, 0.7003], ["Te", "8j", 0.2511, 0.1795, 0.293]], "relaxed_in": "r²SCAN+rVV10", "starting_structure": "a calculated one from the Open Quantum Materials Database"}, "ground_state": {"method": "r²SCAN+rVV10", "program": "our DFT code", "energy_above_hull_meV_per_atom": 0, "magnetic_order": "none"}, "run_times": {"this_property": ["Our DFT code, r²SCAN+rVV10 single point with Bader charges (12 atoms, 100 k-points): 15 s on 16 vCPUs (Intel Xeon)."]}}